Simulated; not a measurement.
{"formula": "Ti3O3N2", "space_group": "Cm", "property": "point defect", "of": {"defect": "interstitial O"}, "method": {"name": "HSE06 supercell at one k-point, with the atoms held where r²SCAN left them after a search in PBEsol, and corrected for its size", "program": "VASP 6.6.1, with our DFT code for the band gap and the permittivities, and pydefect 0.10.1 for the correction"}, "notes": ["Charges from +4 to −2 were calculated, in a supercell of 80 atoms whose images lie 9.8 Å apart. There, at one mean-value k-point, away from Γ, VASP relaxed 25 defect structures with PBEsol, and then, with r²SCAN, the best at each charge that the defect held. A relaxation stops, often at its first step in the second functional, once it is predicted to gain under 4 meV more in the first or 8 meV in the second, and that gain is counted. One that runs out of steps may have up to 50 meV left. The size correction (after Kumagai and Oba) uses a static permittivity of 26 to 57 by axis.", "In such a compound of Ti, HSE06's gap may be too wide as well as too narrow, and the levels' depths err with it.", "The remaining notes are on the crystal's structure and ground state.", "The gap in r²SCAN is typically 20 to 30% too narrow, by our tests."], "caution": "Some of these results are doubtful; see the notes after them.", "values": {"host_band_gap_eV": 2.98, "stable_charges": null, "transition_levels": [{"charges": "+4/0", "above_valence_band_eV": null, "below_conduction_band_eV": null}, {"charges": "0/-2", "above_valence_band_eV": 2.28, "below_conduction_band_eV": 0.69}]}, "structure": {"cell": {"a": 9.812, "b": 3.777, "c": 9.899, "beta": 90.57}, "sites": [["Ti", "2a", 0, 0, 0], ["Ti", "2a", 0.0079, 0, 0.3932], ["Ti", "2a", 0.0652, 0, 0.6951], ["Ti", "2a", 0.675, 0, 0.1936], ["Ti", "2a", 0.7204, 0, 0.4966], ["Ti", "2a", 0.73, 0, 0.8882], ["O", "2a", 0.1121, 0, 0.1842], ["O", "2a", 0.5503, 0, 0.0184], ["O", "2a", 0.6155, 0, 0.6898], ["O", "2a", 0.8186, 0, 0.3256], ["O", "2a", 0.909, 0, 0.8215], ["O", "2a", 0.9099, 0, 0.559], ["N", "2a", 0.1694, 0, 0.8663], ["N", "2a", 0.1708, 0, 0.5209], ["N", "2a", 0.5591, 0, 0.3649], ["N", "2a", 0.8192, 0, 0.0599]], "relaxed_in": "r²SCAN", "starting_structure": "a calculated one from the Alexandria database"}, "ground_state": {"method": "r²SCAN", "program": "our DFT code", "energy_above_hull_meV_per_atom": 36, "magnetic_order": "none"}, "notes_on_the_results": {"notes": ["VASP then ran HSE06 on seven of the defect's structures and on the perfect cell, with the atoms held. Those are the states that were stable in r²SCAN or might become so, and the hybrid hasn't tested any other charge. The valence-band top is the perfect cell's highest level, moved by r²SCAN's step from its k-point to the true top, and the gap of 3.0 eV is HSE06's by our DFT code.", "As the Fermi level rises through the gap, the defect's charge seems to go from +4 to 0, then −2. (+4/0) isn't settled: at a charge of +2, a further electron may well be held like the one before it, but this method can't show by how much. The charge of 0 may not be stable at all, since the state at a charge of +2 may lie lower. (0/−2) lies 2.28 eV above the valence-band top and 0.69 eV below the conduction-band bottom. It takes more than one electron at once (negative U), and there the charge −1 lies 1.60 eV higher.", "Counting from the valence-band top, the study from r²SCAN's energies, in the same gap, has (+4/0) unsettled at 1.83 eV; (0/−2) at 2.11 eV.", "At a charge of −2, it has 2 Ti at 1.85 Å. At a charge of 0, it has 1 N at 1.46 Å. At a charge of +4, it has 4 Ti at 1.99 to 2.30 Å, and one N atom has moved 2.7 Å away from it.", "These further numbers aren't settled. By HSE06's own states, at +4, +3, +2, +1, 0, −1 and −2, (+4/0) lies 0.97 eV below the conduction-band bottom, and (+3/+2) lies 1.69 eV inside the conduction band.", "Only its likeliest places were calculated, so a lower one may have been missed. At a charge of +4 it has pushed one N so far that it may have taken that atom's site, and left that atom as the interstitial. The two may then cost less apart. Only the nearest neighbours are listed, so longer bonds may be left out.", "The remaining notes are on the crystal's structure and ground state.", "Another structure of this formula, one from the Materials Project in space group Cm too but with its atoms arranged differently, lies 26 meV per atom below the crystal."], "on_the_method": {"known_error": "This sort of defect wasn't checked systematically, but donors' levels deeper than 0.1 eV were 0.3 eV from measured ones on average, and anion vacancies' 0.5 eV."}}, "run_times": {"this_property": ["Our DFT code, r²SCAN single point (16 atoms, 48 k-points): 12 s on 4 vCPUs (AMD EPYC).", "Our DFT code, HSE06 single point with band energies (16 atoms, 60 k-points, bands at 4 k-points): 2.1 min on 16 vCPUs (AMD EPYC).", "Our DFT code, r²SCAN single point with band energies (16 atoms, 108 k-points, bands at 4 k-points): 21 s on 4 vCPUs (AMD EPYC).", "Our DFT code, r²SCAN DFPT Γ-point phonons, permittivity and Born charges with their ground state (16 atoms, 80 k-points, further k-points of its own for the field's response): 61 s on 16 vCPUs (AMD EPYC).", "pydefect, finite-size charge corrections, 35 runs: 2 to 3 s each on 4 vCPUs, summing to 79 s.", "Its runs, timed or not, include those on the perfect crystal, and the semilocal search for the defect's structures."]}}